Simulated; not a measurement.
{"formula": "InSn4Bi", "space_group": "C2/m", "property": "orbital make-up of the electronic states", "method": {"name": "r²SCAN, with Löwdin's projections of the states", "program": "our DFT code", "known_error": "In our tests on 61 crystals, our DFT code and VASP agreed within 0.05 eV on a centre and 1 point on a share nine times in ten, but another choice of orbitals often changes a share by 10 to 60% of itself, and typically moves a centre by 0.1 eV, or by 0.3 for an early metal's d and 0.7 for a metal's p."}, "notes": ["Our DFT code projects the states on free atoms' orbitals, made orthogonal by Löwdin's method, and our own script averages over energy, so counts and shares are approximate.", "A shell's centre is the mean energy of the middle 80% of its filled states, over all its element's atoms, and its marks are the means around their 10% and 90% points. Its count includes its share of the bonds, so a formally empty shell has one too.", "Energies are from the Fermi level, and states are counted down to −17 eV. A shell may have gaps between its marks, so its centre is a mean and needn't be a level. Weight in a distant band can pull a mark far out, and the centre too.", "Densities of states are of both spins, and are converged to about 5%, except beside narrow peaks and in dips. Those at the Fermi level are averaged over about 0.1 eV, so beside a steep edge they take in its tail.", "The rest of the states lies in shells that aren't named, such as most elements' outer s, or in no orbital, as between the atoms.", "These states are calculated without spin–orbit coupling, which would split Bi 6p, In 5p and Sn 5p.", "The remaining notes are on the crystal's structure and ground state.", "r²SCAN puts grey tin, the reference for Sn, about 0.1 eV per atom too far below white tin, the metal (against the real difference in Mehl et al., arXiv:2010.07168). So a metal's formation energy can be about 0.1 eV too high for each Sn atom, as our fit to measured intermetallics also finds, with a wide scatter. That changes its energy above the hull only where elemental Sn is a competing phase."], "values": {"filled_shells": {"In 5s": {"electrons_per_atom": 1.4, "centre_eV": -4.59, "lower_mark_eV": -8.6, "upper_mark_eV": -1.0}, "In 5p": {"electrons_per_atom": 1.7, "centre_eV": -4.49, "lower_mark_eV": null, "upper_mark_eV": -0.7}, "Sn 5s": {"electrons_per_atom": 1.7, "centre_eV": -6.5, "lower_mark_eV": -9.7, "upper_mark_eV": -1.9}, "Sn 5p": {"electrons_per_atom": 2.3, "centre_eV": -3.1, "lower_mark_eV": -8.4, "upper_mark_eV": -0.5}, "Bi 6s": {"electrons_per_atom": 1.9, "centre_eV": -10.79, "lower_mark_eV": -11.9, "upper_mark_eV": -5.3}, "Bi 6p": {"electrons_per_atom": 3.0, "centre_eV": -2.7, "lower_mark_eV": -7.0, "upper_mark_eV": -0.6}}, "states_at_the_fermi_level_per_eV_per_atom": 0.48, "mean_states_per_eV_per_atom_in_ranges_from_the_fermi_level": {"−1.5 to 0 eV": 0.51, "−0.3 to 0 eV": 0.49, "0 to 0.3 eV": 0.51, "0 to 1.5 eV": 0.54}, "shares_at_the_fermi_level_percent": {"Sn 5p": 58, "Bi 6p": 15, "Sn 5s": 10, "In 5p": 8, "In 5s": 5, "Bi 6s": 1, "the rest": 3}, "states_at_the_fermi_level_per_eV_per_atom_of_its_element": {"In 5s": 0.13, "In 5p": 0.24, "Sn 5s": 0.071, "Sn 5p": 0.42, "Bi 6s": 0.037, "Bi 6p": 0.45}}, "structure": {"cell": {"a": 8.954, "b": 5.446, "c": 7.004, "beta": 94.39}, "sites": [["In", "2a", 0, 0, 0], ["Sn", "4i", 0.33, 0, 0.3178], ["Sn", "4i", 0.3389, 0, 0.8726], ["Bi", "2c", 0, 0, 0.5]], "relaxed_in": "r²SCAN", "starting_structure": "a calculated one from the Alexandria database"}, "ground_state": {"method": "r²SCAN", "program": "our DFT code", "energy_above_hull_meV_per_atom": 219, "magnetic_order": "none"}, "notes_on_the_results": {"notes": ["Part of In 5p lies far down, among the s bands, which pull its lower mark down to −10.0 eV, so that isn't given as a value.", "Within 1.5 eV of the Fermi level the density of states, per eV and atom and averaged over about 0.1 eV, is highest (0.57) at +0.95 eV. Within 1.5 eV of the Fermi level it is lowest (0.48) at the Fermi level."]}, "run_times": {"this_property": ["Our DFT code, r²SCAN single point with density of states (6 atoms, 320 k-points, 1,960-point k-mesh for the density of states): 25 s on 16 vCPUs (AMD EPYC)."]}}